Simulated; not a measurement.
{"formula": "Y4RhCl5", "space_group": "C2/m", "property": "band gap", "method": {"name": "HSE06, without phonons or spin–orbit coupling", "program": "dft", "known_error": "In our tests HSE06 left no gap in two magnets that are measured to have one of about 1 eV or more."}, "notes": ["The calculation keeps the crystal's symmetry, so it could miss a gap that needs orbitals or charges to order, or atoms to pair.", "The remaining notes are on the crystal's structure and ground state.", "Without a U, r²SCAN+rVV10 can turn an insulating oxide or halide with moments into a metal.", "r²SCAN+rVV10 can give a metal moments that are too large, or that the real one lacks, and can choose the wrong order."], "caution": "The crystal's structure or ground state is in some doubt; see the notes after the results.", "values": {"band_gap_eV": 0.0}, "structure": {"cell": {"a": 17.717, "b": 3.859, "c": 8.152, "beta": 105.39}, "sites": [["Y", "4i", 0.1554, 0, 0.0913], ["Y", "4i", 0.4966, 0, 0.7699], ["Rh", "2a", 0, 0, 0], ["Cl", "2c", 0, 0, 0.5], ["Cl", "4i", 0.3239, 0, 0.1468], ["Cl", "4i", 0.325, 0, 0.6621]], "relaxed_in": "r²SCAN+rVV10", "starting_structure": "a calculated one from the Alexandria database"}, "ground_state": {"method": "r²SCAN+rVV10", "program": "dft", "energy_above_hull_meV_per_atom": 54, "band_gap_eV": 0.0, "magnetic_order": "ferromagnetic", "kind_of_order_is_decided_in_this_method": false}, "notes_on_the_results": {"notes": ["Neither spin has a gap at the Fermi level in HSE06.", "The remaining notes are on the crystal's structure and ground state.", "The magnetic order is undecided, since the lowest states are too close to rank with confidence."]}, "run_times": {"this_property": ["HSE06 single point with band energies (10 atoms, 80 k-points, bands at 11 k-points, spin-polarised): 2.0 min on 16 vCPUs (Intel Xeon).", "PBEsol+U single point (10 atoms, 10 k-points, spin-polarised): 9 s on 4 vCPUs (Intel Xeon).", "HSE06 single point (10 atoms, 80 k-points, spin-polarised): 68 s on 16 vCPUs (Intel Xeon).", "Together these used 50 vCPU-minutes."]}}